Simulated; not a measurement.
{"formula": "Ba4Ge3S9Cl2", "space_group": "P6_3", "property": "relaxed structure and ground state", "method": {"name": "BLYP", "program": "dft", "in_general": "The crystal is relaxed with density functional theory in a plane-wave PAW code, using BLYP, a GGA functional, with spin. DFT starts from a learned potential's guess (PET-MAD or PET-OMat) where that lies near the starting structure, and from the starting structure too where the guess goes far. A few collinear magnetic orders are tried wherever a moment survives, and the relaxation keeps the starting symmetry unless such an order lowers it. All this is at 0 K, for perfectly ordered crystals, without zero-point energy, spin–orbit coupling, a Hubbard U or long-range dispersion forces."}, "values": {"volume_Å3_per_atom": 31.57, "density_g_per_cm3": 3.29, "formation_energy_eV_per_atom": -1.448, "band_gap_eV": 2.29, "least_direct_gap_eV": 2.36, "magnetic_order": "none"}, "structure": {"cell": {"a": 10.272, "c": 12.437}, "sites": [["Ba", "2b", "1/3", "2/3", 0], ["Ba", "6c", 0.0867, 0.331, 0.677], ["Ge", "6c", 0.113, 0.4533, 0.3401], ["S", "6c", 0.0649, 0.7321, 0.9353], ["S", "6c", 0.0747, 0.4256, 0.1642], ["S", "6c", 0.1228, 0.6737, 0.3977], ["Cl", "2a", 0, 0, 0.1919], ["Cl", "2b", "1/3", "2/3", 0.7366]], "relaxed_in": "BLYP", "starting_structure": "a measured one from the Crystallography Open Database", "before_relaxation": {"space_group": "P6_3", "cell": {"a": 9.82, "c": 12.054}, "sites": [["Ba", "2b", "1/3", "2/3", 0], ["Ba", "6c", 0.0785, 0.329, 0.6831], ["Ge", "6c", 0.1159, 0.4481, 0.3511], ["S", "6c", 0.0699, 0.7499, 0.9385], ["S", "6c", 0.0866, 0.4256, 0.173], ["S", "6c", 0.1166, 0.6652, 0.4149], ["Cl", "2a", 0, 0, 0.2071], ["Cl", "2b", "1/3", "2/3", 0.7396]]}}, "measured": ["Measured at an unlisted temperature: a = 9.820 Å and c = 12.054 Å (Liu et al., Dalton Transactions, 2017; COD 7041862). The relaxed volume is 12.9% larger. In the measured cell, the relaxed fractional coordinates put every atom within 0.17 Å of its measured place."], "notes_on_the_results": {"notes": ["Relaxed Ba₄Ge₃S₉Cl₂: space group P6_3, 36 atoms in the primitive cell, 31.57 Å³ per atom, 3.29 g/cm³", "Neighbours: Ba1 has 6 S (3 at 3.25 and 3 at 3.28 Å) and 1 Cl at 3.28 Å. Ba2 has 2 Cl at 3.06 and 3.18 Å and 7 S at 3.30 to 4.08 Å [1 more S at 4.83 Å]. Ge has 4 S (1 at 2.21, 1 at 2.22 and 2 at 2.33 Å) [GeS₄ tetrahedron, angles 102 to 114°]. S1 has 1 Ge at 2.21 Å and 3 Ba (1 at 3.25, 1 at 3.30 and 1 at 3.71 Å). S2 has 1 Ge at 2.22 Å and 4 Ba at 3.28 to 3.91 Å. S3 has 2 Ge at 2.33 Å (112° apart) and 2 Ba at 3.47 and 4.08 Å. Cl1 has 3 Ba at 3.06 Å. Cl2 has 4 Ba (3 at 3.18 and 1 at 3.28 Å). The shortest Ge–Ge distance is 3.86 Å.", "Formation energy: −1.448 eV per atom, from bcc Ba (space group Im-3m), Ge (space group Fd-3m), orthorhombic S₈ (space group Fddd) and Cl₂ molecules.", "Magnetism: no moments survive from a start with parallel spins.", "Band gap (BLYP): 2.29 eV, indirect, from M to Γ. The least direct gap is 2.36 eV, at Γ."]}, "run_times": {"this_calculation": ["The learned potential PET-MAD, first guess at the structure, which DFT may not use (36 atoms): 14 s on 4 vCPUs (AMD EPYC).", "BLYP single point (36 atoms, 18 k-points, spin-polarised): 98 s on 4 vCPUs (Intel Xeon).", "BLYP single point (36 atoms, 48 k-points): 18 s on 16 vCPUs (AMD EPYC).", "BLYP relaxation (36 atoms, 18 k-points, 8 steps): 30 s on 16 vCPUs (AMD EPYC).", "BLYP single point with band energies, 2 runs (36 atoms, 18 k-points): 22 s (bands at 21 k-points) and 27 s (bands at 10 k-points) on 16 vCPUs (AMD EPYC).", "Together these used 33 vCPU-minutes."]}}